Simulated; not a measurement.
{"formula": "BiInO3", "space_group": "Pcca", "property": "effective masses", "method": {"name": "r²SCAN without spin–orbit coupling or phonons, as the bare bands' conductivity masses, averaged over each edge's carriers at 300 K", "program": "The DFT code and BoltzTraP2 26.3.1", "known_error": "In our tests against HSE06 with spin–orbit coupling, r²SCAN's mean masses were 8% off for the electrons of 12 semiconductors and 13% off for the holes of nine, which were mostly too light."}, "notes": ["A carrier's mass is the harmonic mean over directions.", "The distance to the next band is the least at one k-point, among the states within 0.1 eV of the edge.", "Spin–orbit coupling on its heavy atoms can change the masses markedly.", "Coordinates of k are in the reciprocal axes of the conventional cell.", "The remaining notes are on the crystal's structure and ground state.", "The gap of an oxide of Zn, Cd, In or tetravalent Sn in r²SCAN is often half the real one.", "With spin–orbit coupling a gap in r²SCAN is usually too narrow, so it needn't be nearer the real one than the gap without."], "structure": {"cell": {"a": 5.505, "b": 5.458, "c": 10.388}, "sites": [["Bi", "4d", 0.25, 0, 0.1107], ["In", "4e", 0.25, 0.5, 0.3727], ["O", "4c", 0, 0.3342, 0.25], ["O", "8f", 0.059, 0.2286, 0.9669]], "relaxed_in": "r²SCAN", "starting_structure": "a calculated one from the Alexandria database"}, "values": {"electron_mass_mₑ": 0.34, "electron_masses_by_direction_mₑ": {"along a": 0.31, "along c": 0.36, "along b": 0.38}, "electron_density_of_states_mass_mₑ": 0.34, "effective_density_of_conduction_states_at_300_K_per_cm3": 4.9e+18, "conduction_bottom_at": "zone-boundary point k = (0, 0.5, 0)", "distance_to_the_next_conduction_band_eV": 1.57, "hole_mass_mₑ": 2.2, "hole_masses_by_direction_mₑ": {"along a": 1.4, "along b": 2.2, "along c": 5.5}, "hole_density_of_states_mass_mₑ": 3.2, "effective_density_of_valence_states_at_300_K_per_cm3": 1.4e+20, "valence_top_at": "zone-boundary point k = (0, 0.5, 0)", "distance_to_the_next_valence_band_eV": 0.0}, "ground_state": {"method": "r²SCAN", "program": "dft", "energy_above_hull_meV_per_atom": 70, "magnetic_order": "none"}, "notes_on_the_results": {"notes": ["The remaining notes are on the crystal's structure and ground state.", "Another structure of this formula, one from the Materials Project in space group Pna2_1, lies 42 meV per atom below the crystal."]}, "run_times": {"this_property": ["r²SCAN single point with band energies, 6 runs (20 atoms, 36 k-points): from 8 s (bands at 42 k-points) to 23 s (bands at 320 k-points) on 16 vCPUs (AMD EPYC), summing to 1.8 min.", "BoltzTraP2, band interpolation and Boltzmann transport (20 atoms, 5 bands, 601 irreducible k-points): 13 s on 4 vCPUs (AMD EPYC).", "Together these used 29 vCPU-minutes."]}}